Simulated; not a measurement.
{"formula": "ZrSnTe", "space_group": "P4/nmm", "property": "dilute substitutional solute", "of": {"solute": "Pt"}, "method": {"name": "r²SCAN supercell, relaxed in a fixed cell and corrected for its strain", "program": "dft", "known_error": "In pure non-magnetic metals, plain r²SCAN missed 22 measured heats of solution by 0.13 eV on average and up to 0.5, 32 changes of volume by 0.6 Å³ and up to 3.8, with transition metals' the worst, and 18 bindings with a vacancy by 0.07 eV and up to 0.2, and all three heats at saturation were 0.3 to 0.7 eV too high; no compound was checked."}, "notes": ["One atom of Pt took the place of one of Sn or Te or Zr in a supercell of 48 atoms that repeats every 11.6 Å, and the atoms were relaxed in the fixed cell. Each of three unlike sites was calculated.", "The values leave out spin–orbit coupling."], "caution": "Some of these results are doubtful; see the notes after them.", "structure": {"origin_choice": 2, "cell": {"a": 4.095, "c": 8.785}, "sites": [["Zr", "2c", 0.25, 0.25, 0.2635], ["Sn", "2a", 0.75, 0.25, 0], ["Te", "2c", 0.25, 0.25, 0.6198]], "relaxed_in": "r²SCAN", "starting_structure": "a calculated one from the Materials Project"}, "values": {"replaces": "Sn", "heat_of_solution_from_its_element_eV": -1.04, "chemical_potential_of_the_replaced_atom_for_that_heat_from_its_element_eV": -0.2, "heat_of_solution_at_saturation_eV": 1.13, "change_of_volume_Å3_per_solute_atom": -11.7}, "ground_state": {"method": "r²SCAN", "program": "dft", "energy_above_hull_meV_per_atom": 0, "magnetic_order": "none"}, "notes_on_the_results": {"notes": ["Its heat of solution on Sn is −1.04 eV, counted from fcc Pt (space group Fm-3m), so dissolving it gives off heat. That is for the growth of the host that favours the solute most, with a chemical potential, counted from the element at 0 K, of −0.20 eV for Sn, in equilibrium with solid Zr₅Sn₄ from the Materials Project and solid Zr₃Te₄ (structure by analogy). The heat would be 0.31 eV on Te and 0.73 eV on Zr, in the growth that favours each. So those differences needn't be site preferences. The Pt prefers the site of Sn to that of Te by 1.36 eV where the host is grown poorest in Sn, the site of Sn to that of Te by 1.26 eV where it is poorest in Te, and the site of Sn to that of Te by 1.45 eV where it is poorest in Zr. At saturation the heat on Sn is 1.13 eV, with chemical potentials, counted from the elements at 0 K, of −1.97 eV for Pt and 0.00 eV for Sn, in equilibrium with solid ZrTe₂ from the Materials Project and solid ZrPtSn from the Materials Project. The higher the heat at saturation, the less dissolves.", "With the Pt on Sn, relaxing moves the nearest atoms: 4 Sn by 0.15 Å inwards; 4 Zr by 0.02 Å inwards. The Pt stays on the site, and as nearest neighbours has 4 Sn at 2.75 Å and 4 Zr at 3.07 Å. By the cell's stress and the host's bulk modulus, each atom of Pt would shrink the crystal by 11.7 Å³, or 48% of a mean atom's volume. For the fixed cell's strain, 0.02 eV has been taken off its energy there. The Pt itself has next to no moment. The cell has a net moment of 1.02 μB. The host's largest moments, up to 0.11 μB, are on 4 Zr at 3.1 Å from the solute's site. The heat is that of this magnetic state, though a real metal may screen such moments, and the functional may overstate them.", "On Te the Pt would change the volume by −11.4 Å³, and has 5 Zr at 2.89 to 3.01 Å and 4 Te at 3.47 Å. On Zr it would change the volume by +4.2 Å³, ends 1.11 Å off the site, and has 3 Sn at 2.56 to 2.79 Å and 2 Te at 2.75 Å.", "No site between the atoms was calculated. Each cell was relaxed again after the Pt had been pushed 0.3 Å off its place, so that no symmetry could hold it. That lowered the cell's energy by 0.21 eV for the lone Pt on Zr, and the results above are for that form. A lower form may still have been missed. Zero-point motion and the entropy of vibrations are left out."]}, "run_times": {"this_property": ["Choice of a supercell: 4 s on 16 vCPUs (AMD EPYC).", "r²SCAN single point, 3 runs (6 atoms, 1,000 k-points): 17 to 19 s each on 4 vCPUs (AMD EPYC), summing to 54 s.", "r²SCAN single point, 8 runs (48 atoms): from 32 s (16 k-points, spin-polarised) to 3.4 min (5×5×5 k-mesh, spin-polarised) on 16 vCPUs (AMD EPYC), summing to 12 min.", "r²SCAN relaxation in a fixed cell, 11 runs (48 atoms, 16 k-points): from 25 s (4 steps) to 2.4 min (spin-polarised, 5 steps) on 16 vCPUs (AMD EPYC), summing to 10 min.", "Together these used 6.0 vCPU-hours.", "Its runs, timed or not, include those on the perfect crystal, but not any shared ones behind its elements' energies and its competing phases."]}}